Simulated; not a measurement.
{"what": "Modifying a surface, as before an etch: added I, on bare ZrN(100)", "coverage": "8 I atoms in the cell, which is 9.5 per nm², or 1 for each (1×1) cell of the unreconstructed face", "series": "The coverage changes, through 1, 2, 4, 6 and 8 in the cell.", "method": "Plane-wave PAW DFT in our DFT code, with a smooth cutoff centred on 570 eV, a shifted 4×4 mesh, a dipole correction, and Gaussian smearing of 0.2 eV, extrapolated to zero. Slabs and gases were relaxed in r²SCAN+rVV10. RPBE and rev-vdW-DF2 are single points on the r²SCAN+rVV10 structures and lattice, and of those only rev-vdW-DF2 has dispersion. The cell keeps the untreated lattice, so a modified layer can be strained. Energies have no zero-point, thermal or spin–orbit terms, and none is a barrier. Each slab's energy had a search for lower electronic states, spin-polarised ones included. Each gas is the lowest of a few shapes, in each functional's own lowest spin, which needn't be the measured ground state.", "starting_surface": "Zr₃₂N₃₂, over 83.8 Å². The slab was cut from the bulk crystal, with 4 atomic layers. The lowest 2 are held at the bulk's places.", "search": "Basin hopping with short anneals, on the learned potentials PET-MAD-XS and PET-MAD-S (1.6), which have no spin, tried 10,949 structures, with the added atoms on the surface, in its bonds and beneath it. The lowest structures on like materials and with other added elements were also tried here, first on a learned potential. The surface's own atoms could move, but none was added or lost. A structure didn't count if a molecule had come off, if two like added atoms had bonded, if one lay among the held atoms, or if it stood over 6 Å above the starting top. As that limit had refused lower structures here, a last search of 1,931 more, and then on the other potential, allowed 9 Å. DFT calculated 18 of them and relaxed 7, with PET-MAD-S choosing the optimiser's steps. DFT ranked them without spin, apart from the few that had a search for lower states, and then tried 12 of the others again with spin. The lowest in this cell needn't be the real surface's form, nor one that it can reach.", "known_errors": "This surface's values haven't been checked against measurements. On elemental metals, r²SCAN+rVV10 overbound 14 measured adatoms by a mean 12% of their bonds (0.41 eV), and RPBE erred by 5%. Against nine measured enthalpies of reactions among main-group gases, the bare electronic energies were off by a mean 2% (0.16 eV) in r²SCAN+rVV10, 8% in RPBE, 5% in rev-vdW-DF2 and 2% in HSE06. Against four of tungsten's fluorides, which also lack spin–orbit coupling, r²SCAN+rVV10 overbound by a mean 7% (0.9 eV). Removal energies haven't been checked against measurements, and aren't etch rates. They can jump by several eV between coverages, with how well the hole heals. Of about 1,600 whose remaining atoms another calculation also reached, a fifth were over 10% lower with the rest in its lowest known form. RPBE's removal energies can be far below the others'. In one test each on Si, TiN and HfO₂, relaxing the slabs in RPBE at its own volume raised them by 1, 5 and 19% (up to 0.65 eV), which closed under a fifth of that difference. A second search, twice as hard and from another seed, ended over 0.05 eV a cell above or below the first in 3 of 78 plain overlayers, and in 33 of 76 rebuilt layers. Those 33 differed by a median 3% of the mean reaction energy (0.04 eV), and four by over 10%. On the same structures and one k-point, VASP differed from our DFT code by a mean 0.7% in both 173 reaction energies (0.01 eV) and 100 removal energies (0.03 eV). Lower structures can still have been missed. A rebuilt layer's shift of levels depends on the structure that its search ended in, which all the methods share. In 76 such layers a second search moved it by a mean 22% (0.24 eV) in r²SCAN+rVV10, and by up to 2 eV, with a change of sign. It moved 78 plain overlayers' shifts by a mean 4%, and seven of those by 0.05 to 0.5 eV.", "doubts": ["Some of these results are doubtful; see the notes after them."], "lowest_structure_in_r²SCAN+rVV10": "Back bonds broken in the cell: 5. Added atoms that lie beneath a neighbour: 3. Atoms other than H, N, O, S and halogens that lie over 1.2 Å from the starting places that they best match: 1 Zr (up to 7.1 Å; 1 lifted by over 1.5 Å, and at most 5.0).", "reaction_energies_eV (negative is downhill)": [{"reaction": "1/2 I₂(g) → I(surface)", "mean_from_the_starting_surface": {"r²SCAN+rVV10": -1.72, "RPBE": -1.09, "rev-vdW-DF2": -1.44}, "methods_on_its_sign": "they agree", "mean_from_6_to_8_in_the_cell": {"r²SCAN+rVV10": -0.61, "RPBE": -0.73, "rev-vdW-DF2": -0.34}}, {"reaction": "I(g) → I(surface)", "mean_from_the_starting_surface": {"r²SCAN+rVV10": -2.76, "RPBE": -2.09, "rev-vdW-DF2": -2.55}, "methods_on_its_sign": "they agree"}, {"reaction": "HI(g) → I(surface) + 1/2 H₂(g)", "mean_from_the_starting_surface": {"r²SCAN+rVV10": -1.67, "RPBE": -1.06, "rev-vdW-DF2": -1.43}, "methods_on_its_sign": "they agree"}], "taking_off_an_atom": {"about": "The energy to take one atom of the surface into the gas, alone or with ligands from within 5 Å. PET-MAD-S ranked up to 12 unlike atoms that have enough within that reach, mostly with only their own and the nearest others, and DFT relaxed what the easiest of those left behind. That had no further search, so each value is an upper bound on its reaction's energy in this cell. A lone atom was taken from a modified site. Bonds and moves are net changes, since a like atom can drop into the hole. Only these products were tried.", "from_this_surface": [{"leaves_as": "ZrI₃(g)", "its_unpaired_electrons_in_r²SCAN+rVV10": 1, "energy_eV": {"r²SCAN+rVV10": 2.32, "RPBE": 1.16, "rev-vdW-DF2": 2.41}, "methods_on_the_sign": "they agree", "bonds_cut": {"Zr–I": 3}, "net_bonds_gained_by_the_rest": {"Zr–I": 2}, "its_ligands": "It had 3 of its 3 ligands already.", "atoms_tried": 1, "largest_move_of_the_rest_Å": 1.13}, {"leaves_as": "ZrI₄(g)", "its_unpaired_electrons_in_r²SCAN+rVV10": 0, "energy_eV": {"r²SCAN+rVV10": 1.03, "RPBE": -0.75, "rev-vdW-DF2": 0.91}, "methods_on_the_sign": "they disagree, though the two with dispersion agree", "bonds_cut": {"Zr–I": 3}, "net_bonds_gained_by_the_rest": {"Zr–I": 2}, "its_ligands": "It had 4 of its 4 ligands already.", "atoms_tried": 1, "largest_move_of_the_rest_Å": 1.09}], "from_the_starting_surface": [{"leaves_as": "Zr(g)", "its_unpaired_electrons_in_r²SCAN+rVV10": 4, "energy_eV": {"r²SCAN+rVV10": 8.88, "RPBE": 8.31, "rev-vdW-DF2": 9.48}, "methods_on_the_sign": "they agree", "bonds_cut": {"Zr–N": 5}, "atoms_tried": 1, "largest_move_of_the_rest_Å": 0.18}]}, "the_modified_layer": {"about": "All in r²SCAN+rVV10, as means over each group. For the surface's own atoms, two numbers are the values before and after the modification. Bonds are judged by distance. A back bond joins two of the starting surface's atoms, other than H and terminal groups, and counts as broken once it's 25% longer or another atom has gone into it. ICOHP (more negative for a stronger covalent bond, and not a bond energy) and the bond order ICOBI come from our DFT code's own, still provisional projection, and compare only between bonds of the same elements. Bader's charges are left out where their basins are in doubt. Löwdin's depend on the projection, and show only trends.", "added_atoms": [{"atoms": "4 I, bonded to 1 Zr", "height_over_those_Å": 1.59, "Bader_charge_e": -0.49, "Löwdin_charge_e": -0.17, "I–Zr": {"length_Å": 2.75, "range_Å": [2.71, 2.86], "ICOHP_eV": -4.04, "ICOBI": 1.05}}, {"atoms": "2 I, bonded to 2 Zr, with at least one of those over 0.6 Å above it", "height_over_those_Å": 0.45, "Bader_charge_e": -0.59, "Löwdin_charge_e": -0.17, "I–Zr": {"length_Å": 2.959, "range_Å": [2.89, 3.08], "ICOHP_eV": -2.66, "ICOBI": 0.52}}, {"atoms": "1 I, bonded to 2 Zr", "height_over_those_Å": 2.5, "Bader_charge_e": -0.55, "Löwdin_charge_e": -0.16, "I–Zr": {"length_Å": 3.028, "range_Å": [2.86, 3.2], "ICOHP_eV": -2.47, "ICOBI": 0.54}}, {"atoms": "1 I, bonded to 3 Zr, with at least one of those over 0.6 Å above it", "height_over_those_Å": 1.05, "Bader_charge_e": -0.61, "Löwdin_charge_e": -0.17, "I–Zr": {"length_Å": 3.145, "range_Å": [3.08, 3.23], "ICOHP_eV": -1.82, "ICOBI": 0.37}}], "lowest_and_highest_added_atom_over_the_starting_top_Å": [2.66, 6.2], "mean_distance_to_the_nearest_like_added_atom_Å": {"I": 3.82}, "the_surface's_atoms": [{"atoms": "5 Zr, bonded to 1 I of the added atoms", "rise_Å": 0.16, "Bader_charge_e": [1.99, 2.22], "change_of_Löwdin_charge_e": 0.15, "back_bonds_an_atom": {"before": 5.0, "kept": 5.0}, "kept_back_bonds": {"to": "N", "length_Å": [2.268, 2.285], "ICOHP_eV": [-3.69, -3.6], "ICOBI": [0.581, 0.564]}}, {"atoms": "1 Zr, bonded to 2 I of the added atoms", "rise_Å": 0.45, "Bader_charge_e": [1.99, 2.24], "change_of_Löwdin_charge_e": 0.16, "back_bonds_an_atom": {"before": 5.0, "kept": 5.0}, "kept_back_bonds": {"to": "N", "length_Å": [2.268, 2.317], "ICOHP_eV": [-3.68, -3.46], "ICOBI": [0.581, 0.544]}}, {"atoms": "1 lifted Zr, bonded to 6 I of the added atoms", "rise_Å": 5.02, "Bader_charge_e": [2.0, 1.98], "change_of_Löwdin_charge_e": -0.19, "back_bonds_an_atom": {"before": 5.0, "kept": 0.0, "broken": 5.0}}], "broken_back_bonds_in_the_cell": 5}, "levels_eV": {"work_function_before_and_after": {"r²SCAN+rVV10": [2.29, 5.39], "RPBE": [2.13, 5.2], "rev-vdW-DF2": [2.72, 5.45]}, "its_change": {"r²SCAN+rVV10": 3.1, "RPBE": 3.07, "rev-vdW-DF2": 2.73}}, "other_structures": {"others_that_r²SCAN+rVV10_relaxed_to_within_0.01_to_0.2_eV_a_cell": 1, "some_with_other_sites_or_bonds (which needn't be the next lowest)": [{"r²SCAN+rVV10_energy_above_this_one_eV_a_cell": 0.94, "added_atoms": "4 I bonded to 1 Zr; 3 I bonded to 2 Zr, with at least one of those over 0.6 Å above it; 1 I bonded to 3 Zr, with at least one of those over 0.6 Å above it. Broken bonds of the surface's own: 5."}, {"r²SCAN+rVV10_energy_above_this_one_eV_a_cell": 1.43, "added_atoms": "4 I bonded to 1 Zr; 4 I bonded to 2 Zr. Broken bonds of the surface's own: 0."}, {"r²SCAN+rVV10_energy_above_this_one_eV_a_cell": 2.09, "added_atoms": "5 I bonded to 2 Zr; 3 I bonded to 1 Zr. Broken bonds of the surface's own: 4."}]}, "structure": {"about": "Relaxed in r²SCAN+rVV10, in Cartesian Å, and without its 32 deepest atoms.", "cell": [[9.154, 0.0, 0.0], [0.0, 9.154, 0.0], [0.0, 0.0, 26.0]], "added": ["I 0.40 6.99 15.12", "I 1.42 1.94 14.97", "I 4.41 8.20 14.95", "I 8.84 0.03 11.82", "I 2.66 6.66 11.77", "I 3.77 1.26 11.68", "I 6.31 5.97 11.67", "I 0.58 3.68 11.58"], "others": ["Zr 2.01 8.72 13.79", "Zr 2.27 2.34 9.22", "Zr 6.85 6.86 9.01", "Zr 9.02 4.49 8.94", "Zr 9.07 0.09 8.91", "Zr 2.30 6.86 8.91", "Zr 4.64 0.11 8.90", "Zr 4.69 4.50 8.87", "N 9.14 6.82 8.81", "N 2.25 0.00 8.80", "N 2.36 4.57 8.79", "N 6.83 9.00 8.77", "N 4.57 6.91 8.76", "N 4.40 2.34 8.73", "N 0.18 2.23 8.69", "N 6.89 4.68 8.68", "N 4.57 0.01 6.70", "N 4.59 4.59 6.70", "N 2.29 6.87 6.69", "N 0.01 4.57 6.68", "N 9.15 9.14 6.67", "N 6.86 6.87 6.64", "N 2.29 2.29 6.62", "Zr 6.86 0.05 6.61", "Zr 4.60 2.29 6.60", "Zr 9.13 2.28 6.60", "Zr 2.27 0.04 6.59", "Zr 2.29 4.54 6.59", "Zr 9.14 6.85 6.58", "Zr 4.59 6.89 6.58", "Zr 6.88 4.53 6.57", "N 6.86 2.28 6.50"]}, "notes_on_the_results": {"doubts": ["In r²SCAN+rVV10 the program warned of: density in vacuum.", "In RPBE the program warned of: density in vacuum.", "In rev-vdW-DF2 the program warned of: density in vacuum."]}, "run_times": ["r²SCAN+rVV10 relaxation of the starting surface in our DFT code, with other functionals' single points (64 atoms): 1,320 s on 16 vCPUs (AMD EPYC).", "r²SCAN+rVV10 relaxations of a gas in our DFT code, with other functionals' single points, 7 runs (1 to 5 atoms): 29 to 745 s each on 8 vCPUs (AMD EPYC, AMD EPYC 9755, Intel Xeon).", "relaxations with the treatment undone, on the learned potential PET-MAD-S (1.6): 19 s on 32 vCPUs (AMD EPYC 9755).", "r²SCAN+rVV10 relaxations of the surfaces that products leave behind, in our DFT code, with other functionals' single points, 2 runs (63 to 68 atoms): 654 to 2,147 s each on 32 vCPUs (Intel Xeon, Intel Xeon 6975P-C).", "basin hopping on the learned potentials PET-MAD-XS and PET-MAD-S (1.6), 3 runs (72 atoms): 646 to 832 s each on 16 vCPUs (AMD EPYC, Intel Xeon).", "r²SCAN+rVV10 relaxations of a coverage's candidates in our DFT code, with other functionals' single points, 5 runs (72 atoms): 1,410 to 2,664 s each on 32 vCPUs (AMD EPYC, AMD EPYC 9755).", "random changes to structures, with no calculation: 6 s on 4 vCPUs (AMD EPYC).", "relaxations with a learned potential, and not DFT, 5 runs (72 atoms): 1 to 10 s each on one shared H100."]}